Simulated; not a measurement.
{"formula": "InSiSe3", "space_group": "P-31m", "property": "Seebeck coefficient against doping and temperature", "of": {"carriers": "electrons"}, "method": {"name": "Boltzmann equation at a constant relaxation time, on r²SCAN's bands with spin–orbit coupling and without rVV10", "program": "The DFT code and BoltzTraP2 26.3.1"}, "notes": ["BoltzTraP2 interpolated the bands from 198 k-points that symmetry leaves distinct, and misses further points near the edges by about 1 meV.", "Each mass is that of one parabolic band with as many electrons and the same conductivity or Seebeck coefficient.", "The values without an axis are for grains of all orientations side by side.", "While one sign of carrier conducts, the coefficient depends on how the relaxation time changes with energy, and not on its length. The second set of values has scattering in proportion to the density of states, which in doped crystals missed measurements by more, nearly always falling short, and sometimes had the wrong sign.", "Doping only moves the Fermi level in the static crystal's bands, which is crude at 10²¹ per cm³. Phonon drag and polarons are left out, and whether the crystal can be so doped or so heated isn't calculated.", "The remaining notes are on the crystal's structure and ground state.", "The gap in r²SCAN+rVV10 is typically 20 to 30% too narrow, by our tests."], "caution": "Some of these results are doubtful; see the notes after them.", "structure": {"cell": {"a": 6.519, "c": 6.788}, "sites": [["In", "2c", "1/3", "2/3", 0], ["Si", "2e", 0, 0, 0.1677], ["Se", "6k", 0.3362, 0, 0.2608]], "relaxed_in": "r²SCAN+rVV10", "starting_structure": "a calculated one, made by putting other elements into a structure from the Materials Project or the Crystallography Open Database and relaxing it with the learned potential PET-OMat"}, "values": {"net_doping_per_cm3": [1e+18, 1e+19, 1e+20, 1e+21], "seebeck_coefficient_microvolt_per_K": {"300 K": [-258, -97, -63, null], "600 K": [-358, -181, -115, null], "900 K": [-459, -277, -168, null]}, "seebeck_coefficient_with_scattering_by_density_of_states_microvolt_per_K": {"300 K": [-208, -61, 66, null], "600 K": [-294, -115, 25, null], "900 K": [-357, -169, -14, null]}, "seebeck_coefficient_by_axis_microvolt_per_K": {"a": {"300 K": [-257, -96, -60, null], "600 K": [-357, -180, -112, null], "900 K": [-456, -274, -166, null]}, "c": {"300 K": [-258, -97, -69, null], "600 K": [-361, -185, -122, null], "900 K": [-464, -283, -173, null]}}, "conductivity_over_relaxation_time_1e18_per_ohm_m_s": {"300 K": [0.17, 1.6, 11, null], "600 K": [0.16, 1.5, 9.6, null], "900 K": [0.12, 1.2, 8.3, null]}, "conductivity_over_relaxation_time_by_axis_1e18_per_ohm_m_s": {"a": {"300 K": [0.18, 1.7, 11, null], "600 K": [0.17, 1.6, 10, null], "900 K": [0.13, 1.2, 8.6, null]}, "c": {"300 K": [0.15, 1.4, 9.8, null], "600 K": [0.14, 1.3, 8.8, null], "900 K": [0.11, 1.0, 7.6, null]}}, "undoped_seebeck_coefficient_microvolt_per_K": {"900 K": -477}, "undoped_seebeck_coefficient_with_scattering_by_density_of_states_microvolt_per_K": {"900 K": -667}, "undoped_seebeck_coefficient_by_axis_microvolt_per_K": {"a": {"900 K": -533}, "c": {"900 K": -358}}, "undoped_conductivity_over_relaxation_time_1e18_per_ohm_m_s": {"900 K": 0.0038}, "undoped_conductivity_over_relaxation_time_by_axis_1e18_per_ohm_m_s": {"a": {"900 K": 0.0039}, "c": {"900 K": 0.0036}}, "undoped_carriers_of_each_sign_per_cm3": {"900 K": 2.6e+16}, "fermi_level_above_the_conduction_band_bottom_eV": {"300 K": [-0.01, 0.1, 0.33, null], "600 K": [-0.08, 0.07, 0.29, null], "900 K": [-0.19, 0.0, 0.23, null]}, "conductivity_mass_in_electron_masses": {"300 K": [0.16, 0.17, 0.26, null], "600 K": [0.18, 0.19, 0.29, null], "900 K": [0.23, 0.24, 0.34, null]}, "seebeck_mass_in_electron_masses": {"300 K": [0.16, 0.16, 0.46, null], "600 K": [0.17, 0.19, 0.46, null], "900 K": [0.25, 0.28, 0.52, null]}, "highest_power_factor_over_relaxation_time_1e10_W_per_m_K2_s": {"300 K": 6.7, "600 K": 22, "900 K": 38}, "doping_at_that_power_factor_per_cm3": {"300 K": 3e+20, "600 K": 5e+20, "900 K": 6e+20}, "seebeck_coefficient_at_that_power_factor_microvolt_per_K": {"300 K": -57, "600 K": -86, "900 K": -112}, "with_a_coefficient_of_at_least_100_microvolt_per_K": {"highest_power_factor_over_relaxation_time_1e10_W_per_m_K2_s": {"300 K": 1.6, "600 K": 20}, "doping_at_that_power_factor_per_cm3": {"300 K": 5e+18, "600 K": 3e+20}, "seebeck_coefficient_at_that_power_factor_microvolt_per_K": {"300 K": -132, "600 K": -100}}, "gap_of_these_bands_eV": 1.27}, "ground_state": {"method": "r²SCAN+rVV10", "program": "dft", "energy_above_hull_meV_per_atom": 0, "magnetic_order": "none"}, "notes_on_the_results": {"notes": ["The bands have a gap of 1.27 eV, against a gap of 1.29 eV without spin–orbit coupling.", "Within 0.3 eV of their bottom, the conduction bands have minima at Γ (one valley).", "The undoped values hang on the gap, and the coefficient above all on the assumption that electrons and holes have the same relaxation time. At 900 K they hold only for a perfect crystal, since a real one's defects can outnumber so few carriers. At 300 and 600 K the gap is too wide for the sums to give them.", "A null Seebeck coefficient at one doping is where the Fermi level would lie over 0.5 eV beyond the gap, which wasn't calculated.", "The highest power factor is sought among the dopings of 10¹⁷ to 10²¹ per cm³ that give the coefficient the carriers' own sign, and leave the Fermi level within 0.5 eV of the gap. At 300 and 600 K its coefficient is under 100 μV/K in size, so the carriers' own conduction of heat would leave a poor thermoelectric."], "on_the_method": {"known_error": "In our only tests with gaps over 1 eV in r²SCAN, on three oxides and TiCoSb, whose gaps reach 2.2 eV, it fell short of all 14 measured coefficients, typically by a third."}}, "run_times": {"this_property": ["r²SCAN single point, 2 runs (10 atoms): 7 s (4×4×4 k-mesh) and 15 s (192 k-points) on 4 vCPUs (Intel Xeon).", "r²SCAN single point with band energies, 3 runs (10 atoms, 4×4×4 k-mesh): from 7 s (bands at 15 k-points) to 13 s (bands at 55 k-points) on 4 vCPUs (Intel Xeon 6975P-C), summing to 30 s.", "r²SCAN+SOC single point with band energies, 4 runs (10 atoms, 4×4×4 k-mesh): from 8 s (bands at 3 k-points) to 45 s (bands at 122 k-points) on 16 vCPUs (AMD EPYC), summing to 94 s.", "BoltzTraP2, band interpolation and Boltzmann transport (10 atoms, 9 bands, 198 irreducible k-points): 12 s on 4 vCPUs (AMD EPYC).", "BoltzTraP2, band interpolation and search for valleys (10 atoms, 9 bands, 198 irreducible k-points): 8 s on 4 vCPUs (AMD EPYC).", "Together these used 30 vCPU-minutes."]}}